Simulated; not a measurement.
{"formula": "Sr3GeS4", "space_group": "Pmn2_1", "property": "infrared spectrum", "method": {"name": "r²SCAN+rVV10, from the harmonic vibrations at Γ and the Born charges, with the response to a field in r²SCAN", "program": "dft", "known_error": "In our tests of r²SCAN on 200 measured infrared and Raman lines of 41 crystals, half of the frequencies were within 1.6% and nine in ten within 7%, soft ones worst, but no intensity was compared with a measurement."}, "notes": ["By symmetry, the optical modes are 10A2, seen in Raman spectra alone; and 13A1 + 9B1 + 13B2, seen in both Raman and infrared spectra.", "Only a few kinds of bond are examined in naming a mode's motion, so it may also stretch others.", "The lines are at their harmonic, transverse frequencies. Stability away from Γ wasn't calculated. Intensities are areas, averaged over directions and for a mole of the formula as it's written. A relative one has the largest as 100, and is null where symmetry forbids the line. Brackets give the direction of the field that is absorbed. Only the main shares of the kinetic energy are given.", "The remaining notes are on the crystal's structure and ground state.", "The gap in r²SCAN+rVV10 is typically 20 to 30% too narrow, by our tests."], "caution": "Some of these results are doubtful; see the notes after them.", "values": {"infrared_active_lines": 35, "strongest_line_cm-1": 164, "its_intensity_km_per_mol": 594, "total_intensity_km_per_mol": 3036, "highest_polar_longitudinal_frequency_cm-1": 313, "lines": [{"frequency_cm-1": 15, "symmetry": "B1 (∥ a)", "relative_intensity": 55, "raman_active": true, "kinetic_energy": "Ge 69%, S 22%"}, {"frequency_cm-1": 17, "symmetry": "A2", "relative_intensity": null, "raman_active": true, "kinetic_energy": "Ge 78%, S 21%"}, {"frequency_cm-1": 53, "symmetry": "A2", "relative_intensity": null, "raman_active": true, "kinetic_energy": "Sr 74%, S 26%"}, {"frequency_cm-1": 58, "symmetry": "B1 (∥ a)", "relative_intensity": 7, "raman_active": true, "kinetic_energy": "Sr 73%, S 23%"}, {"frequency_cm-1": 59, "symmetry": "A1 (∥ c)", "relative_intensity": 0, "raman_active": true, "kinetic_energy": "Sr 50%, S 26%, Ge 25%"}, {"frequency_cm-1": 59, "symmetry": "B2 (∥ b)", "relative_intensity": 0, "raman_active": true, "kinetic_energy": "Sr 52%, S 26%, Ge 22%"}, {"frequency_cm-1": 76, "symmetry": "A1 (∥ c)", "relative_intensity": 1, "raman_active": true, "kinetic_energy": "Sr 46%, Ge 29%, S 24%"}, {"frequency_cm-1": 78, "symmetry": "B2 (∥ b)", "relative_intensity": 1, "raman_active": true, "kinetic_energy": "Sr 43%, Ge 31%, S 26%"}, {"frequency_cm-1": 79, "symmetry": "A2", "relative_intensity": null, "raman_active": true, "kinetic_energy": "Sr 80%, S 19%"}, {"frequency_cm-1": 82, "symmetry": "B2 (∥ b)", "relative_intensity": 0, "raman_active": true, "kinetic_energy": "Sr 53%, S 25%, Ge 22%"}, {"frequency_cm-1": 82, "symmetry": "A1 (∥ c)", "relative_intensity": 0, "raman_active": true, "kinetic_energy": "Sr 54%, S 26%, Ge 20%"}, {"frequency_cm-1": 95, "symmetry": "A2", "relative_intensity": null, "raman_active": true, "kinetic_energy": "Sr 55%, S 37%"}, {"frequency_cm-1": 104, "symmetry": "A1 (∥ c)", "relative_intensity": 6, "raman_active": true, "kinetic_energy": "Sr 57%, Ge 26%, S 18%"}, {"frequency_cm-1": 105, "symmetry": "B2 (∥ b)", "relative_intensity": 7, "raman_active": true, "kinetic_energy": "Sr 55%, Ge 28%, S 18%"}, {"frequency_cm-1": 113, "symmetry": "B1 (∥ a)", "relative_intensity": 2, "raman_active": true, "kinetic_energy": "Sr 85%, S 15%"}, {"frequency_cm-1": 115, "symmetry": "A2", "relative_intensity": null, "raman_active": true, "kinetic_energy": "Sr 87%"}, {"frequency_cm-1": 122, "symmetry": "A1 (∥ c)", "relative_intensity": 4, "raman_active": true, "kinetic_energy": "Sr 84%"}, {"frequency_cm-1": 123, "symmetry": "B2 (∥ b)", "relative_intensity": 0, "raman_active": true, "kinetic_energy": "Sr 85%"}, {"frequency_cm-1": 130, "symmetry": "B1 (∥ a)", "relative_intensity": 2, "raman_active": true, "kinetic_energy": "Sr 85%"}, {"frequency_cm-1": 133, "symmetry": "B2 (∥ b)", "relative_intensity": 3, "raman_active": true, "kinetic_energy": "Sr 77%, S 17%"}, {"frequency_cm-1": 133, "symmetry": "A1 (∥ c)", "relative_intensity": 1, "raman_active": true, "kinetic_energy": "Sr 87%"}, {"frequency_cm-1": 164, "symmetry": "A2", "relative_intensity": null, "raman_active": true, "kinetic_energy": "S 48%, Sr 46%"}, {"frequency_cm-1": 164, "symmetry": "B1 (∥ a)", "relative_intensity": 100, "raman_active": true, "kinetic_energy": "S 50%, Sr 44%"}, {"frequency_cm-1": 175, "symmetry": "A1 (∥ c)", "relative_intensity": 2, "raman_active": true, "kinetic_energy": "S 96%"}, {"frequency_cm-1": 204, "symmetry": "B2 (∥ b)", "relative_intensity": 31, "raman_active": true, "kinetic_energy": "S 78%, Sr 21%"}, {"frequency_cm-1": 205, "symmetry": "A1 (∥ c)", "relative_intensity": 32, "raman_active": true, "kinetic_energy": "S 79%, Sr 21%"}, {"frequency_cm-1": 207, "symmetry": "B1 (∥ a)", "relative_intensity": 1, "raman_active": true, "kinetic_energy": "S 80%, Sr 20%"}, {"frequency_cm-1": 207, "symmetry": "A2", "relative_intensity": null, "raman_active": true, "kinetic_energy": "S 78%, Sr 22%"}, {"frequency_cm-1": 211, "symmetry": "A1 (∥ c)", "relative_intensity": 45, "raman_active": true, "kinetic_energy": "S 79%, Sr 21%"}, {"frequency_cm-1": 211, "symmetry": "B2 (∥ b)", "relative_intensity": 40, "raman_active": true, "kinetic_energy": "S 79%, Sr 21%"}, {"frequency_cm-1": 216, "symmetry": "B1 (∥ a)", "relative_intensity": 5, "raman_active": true, "kinetic_energy": "S 90%"}, {"frequency_cm-1": 218, "symmetry": "A2", "relative_intensity": null, "raman_active": true, "kinetic_energy": "S 83%, Sr 17%"}, {"frequency_cm-1": 224, "symmetry": "B2 (∥ b)", "relative_intensity": 0, "raman_active": true, "kinetic_energy": "S 86%"}, {"frequency_cm-1": 225, "symmetry": "A1 (∥ c)", "relative_intensity": 0, "raman_active": true, "kinetic_energy": "S 86%"}, {"frequency_cm-1": 228, "symmetry": "B2 (∥ b)", "relative_intensity": 0, "raman_active": true, "kinetic_energy": "S 85%"}, {"frequency_cm-1": 229, "symmetry": "A2", "relative_intensity": null, "raman_active": true, "kinetic_energy": "S 87%"}, {"frequency_cm-1": 230, "symmetry": "B1 (∥ a)", "relative_intensity": 7, "raman_active": true, "kinetic_energy": "S 92%"}, {"frequency_cm-1": 237, "symmetry": "A1 (∥ c)", "relative_intensity": 49, "raman_active": true, "kinetic_energy": "S 68%, Ge 30%", "motion": "stretches Ge–S"}, {"frequency_cm-1": 238, "symmetry": "B1 (∥ a)", "relative_intensity": 16, "raman_active": true, "kinetic_energy": "S 88%"}, {"frequency_cm-1": 239, "symmetry": "B2 (∥ b)", "relative_intensity": 32, "raman_active": true, "kinetic_energy": "S 82%"}, {"frequency_cm-1": 239, "symmetry": "A1 (∥ c)", "relative_intensity": 0, "raman_active": true, "kinetic_energy": "S 84%"}, {"frequency_cm-1": 241, "symmetry": "B2 (∥ b)", "relative_intensity": 22, "raman_active": true, "kinetic_energy": "S 70%, Ge 27%", "motion": "stretches Ge–S"}, {"frequency_cm-1": 256, "symmetry": "A2", "relative_intensity": null, "raman_active": true, "kinetic_energy": "S 90%"}, {"frequency_cm-1": 271, "symmetry": "B2 (∥ b)", "relative_intensity": 18, "raman_active": true, "kinetic_energy": "S 70%, Ge 30%", "motion": "stretches Ge–S"}, {"frequency_cm-1": 271, "symmetry": "A1 (∥ c)", "relative_intensity": 20, "raman_active": true, "kinetic_energy": "S 71%, Ge 29%", "motion": "stretches Ge–S"}]}, "structure": {"cell": {"a": 11.847, "b": 5.963, "c": 5.966}, "sites": [["Sr", "2a", 0, 0.2444, 0], ["Sr", "4b", 0.2499, 0.249, 0.4967], ["Ge", "2a", 0, 0.7767, 0.4672], ["S", "2a", 0, 0.1764, 0.4975], ["S", "2a", 0, 0.7471, 0.068], ["S", "4b", 0.2487, 0.7496, 0.4949]], "relaxed_in": "r²SCAN+rVV10", "starting_structure": "a calculated one from the Alexandria database"}, "ground_state": {"method": "r²SCAN+rVV10", "program": "dft", "energy_above_hull_meV_per_atom": 56, "magnetic_order": "none"}, "notes_on_the_results": {"notes": ["The Born charges, as means over directions and each element's atoms, are 2.39 for Sr, 2.43 for Ge and −2.40 for S. A line's dipole needn't follow from the mean Born charges, since their principal values run from 1.58 to 3.19 for Ge and from −3.19 to −1.81 for S.", "The polar mode at 15 cm⁻¹ is so soft that a small error in the forces would move it far.", "The lowest vibration at Γ, at 15 cm⁻¹, is too near zero to tell whether the crystal would distort.", "The stiffness against its softest strain is too small, or too uncertain, to tell whether the structure is mechanically stable."]}, "run_times": {"this_property": ["r²SCAN+rVV10 finite-difference Γ-point phonons with their ground state (16 atoms, 48 k-points): 2.2 min on 16 vCPUs (AMD EPYC).", "r²SCAN DFPT permittivity and Born charges with their ground state (16 atoms, 48 k-points, further k-points of its own for the field's response): 51 s on 16 vCPUs (AMD EPYC).", "Together these used 49 vCPU-minutes."]}}